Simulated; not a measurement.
{"formula": "CuH3IO6·H2O", "space_group": "P2_12_12_1", "property": "relaxed structure and formation energy", "method": {"name": "r²SCAN+rVV10", "program": "dft", "known_error": "On molecular and organic crystals with hydrogen in our tests, none with a Hubbard U, it put 14 formation energies 0.1 eV per atom below their measured enthalpies, and made volumes 5% too small, on average. Its competing phases and elements may have used any of our builds. Put on one zero, their energies agreed within 0.13 meV per atom in nine of ten, but about one magnetic run in fifty ended in another state."}, "notes": ["The values with spin–orbit coupling rest on a further run, with no atom moved and the spins started along c. All the others leave it out.", "The hull is built from a list of measured and predicted phases of these elements, in the same method. Most of those were relaxed by a learned potential and then loosely by DFT, which in a few left the potential's cell as it was.", "In our tests the cohesive energies of 22 transition metals missed by 0.4 eV per atom on average, and a compound carries its elements' errors in proportion.", "The formation energy leaves out zero-point energy, which matters with so much hydrogen.", "A label such as H1 counts that element's sites, in the structure's order.", "The formation energy is relative to fcc Cu, H₂ molecules, solid I₂ and O₂ molecules.", "Our list of phases has no other structure of this formula, so none was compared.", "Without a U, the gap in r²SCAN+rVV10 of a compound with moments on an open d shell can be several times too narrow.", "r²SCAN+rVV10 can choose the wrong magnetic order, or give one to a crystal that really has none."], "structure": {"cell": {"a": 5.268, "b": 6.155, "c": 15.724}, "sites": [["Cu", "4a", 0.1558, 0.1358, 0.0627], ["H", "4a", 0.0216, 0.7174, 0.0866], ["H", "4a", 0.0619, 0.2853, 0.5029], ["H", "4a", 0.0337, 0.0449, 0.6698], ["H", "4a", 0.074, 0.0828, 0.2656], ["H", "4a", 0.1105, 0.429, 0.6649], ["I", "4a", 0.2089, 0.2032, 0.8464], ["O", "4a", 0.0009, 0.451, 0.8817], ["O", "4a", 0.0096, 0.6198, 0.329], ["O", "4a", 0.0767, 0.5342, 0.6179], ["O", "4a", 0.1115, 0.0609, 0.3279], ["O", "4a", 0.1051, 0.2262, 0.7369], ["O", "4a", 0.0813, 0.7954, 0.0362], ["O", "4a", 0.1673, 0.8055, 0.4593]], "relaxed_in": "r²SCAN+rVV10", "before_relaxation": {"source": "a calculated one from the Materials Project", "space_group": "P2_12_12_1", "cell": {"a": 5.324, "b": 6.596, "c": 15.877}, "sites": [["Cu", "4a", 0.1618, 0.1434, 0.0636], ["H", "4a", 0.028, 0.7425, 0.0877], ["H", "4a", 0.0292, 0.3, 0.5048], ["H", "4a", 0.0313, 0.034, 0.6681], ["H", "4a", 0.0735, 0.073, 0.2659], ["H", "4a", 0.1336, 0.4616, 0.6603], ["I", "4a", 0.2143, 0.2039, 0.8455], ["O", "4a", 0.0036, 0.4423, 0.8819], ["O", "4a", 0.0055, 0.6254, 0.3276], ["O", "4a", 0.0679, 0.5432, 0.6124], ["O", "4a", 0.0936, 0.0425, 0.3286], ["O", "4a", 0.099, 0.2195, 0.7372], ["O", "4a", 0.1013, 0.8123, 0.0388], ["O", "4a", 0.1607, 0.7976, 0.4587]]}}, "values": {"formation_energy_eV_per_atom": -0.758, "energy_above_hull_meV_per_atom": 27, "cohesive_energy_eV_per_atom": 3.42, "band_gap_eV": 1.34, "gap_is_direct": false, "least_direct_gap_eV": 1.4, "density_g_per_cm3": 4.01, "volume_Å3_per_atom": 9.1, "magnetic_order": "antiferromagnetic", "kind_of_order_is_decided_in_this_method": true, "net_moment_μB_per_formula_unit": 0.0, "formation_energy_with_spin_orbit_eV_per_atom": -0.752, "band_gap_with_spin_orbit_eV": 1.32, "dimensions_of_bonding": 1, "is_polar": false, "nearest_neighbours_Å": {"H–O": 0.97, "I–O": 1.81, "Cu–O": 1.91}, "neighbours": {"Cu": "6 O (5 at 1.91 to 2.17 and 1 at 2.62 Å) [CuO₆ octahedron, uneven bonds, angles 66 to 108°]", "H1": "1 O at 0.98 Å, facing 1 O at 1.80 Å (O–H···O 174°)", "H2": "1 O at 0.97 Å, facing 1 O at 2.01 Å (O–H···O 154°)", "H3, H4 and H5": "1 O at 1.00 to 1.01 Å, facing 1 O at 1.57 to 1.69 Å (O–H···O 167 to 175°)", "I": "6 O at 1.81 to 1.96 Å [IO₆ octahedron, angles 83 to 95°]", "O1": "1 H at 1.01 Å, 1 I at 1.96 Å and 1 Cu at 2.09 Å (I–O–Cu 114°)", "O2": "1 H at 1.57 Å (bonded to another atom), 1 I at 1.86 Å and 1 Cu at 1.92 Å (I–O–Cu 102°)", "O3": "1 H at 1.00 Å, 1 I at 1.91 Å and 1 Cu at 2.62 Å (I–O–Cu 96°)", "O4": "1 H at 1.01 Å and 1 I at 1.90 Å", "O5": "1 H at 1.58 Å (bonded to another atom) and 1 I at 1.81 Å", "O6": "2 H at 0.97 and 0.98 Å (103° apart) and 1 Cu at 2.17 Å", "O7": "1 I at 1.89 Å and 2 Cu at 1.91 and 2.03 Å"}, "shortest_distances_of_other_pairs_Å": {"Cu–I": 2.93, "Cu–Cu": 3.58}, "lowest_mixture_of_other_formulas": [{"formula": "Cu(IO3)(OH)", "space_group": "Pnma", "share_of_atoms": 0.5, "formation_energy_eV_per_atom": -0.646, "structure_is_from": "the Materials Project"}, {"formula": "H2O", "space_group": "R-3", "share_of_atoms": 0.429, "formation_energy_eV_per_atom": -1.067, "structure_is_from": "the Materials Project"}, {"formula": "O2", "space_group": "C2/m", "share_of_atoms": 0.071, "formation_energy_eV_per_atom": -0.068, "structure_is_from": "the Materials Project"}], "energy_above_that_mixture_meV_per_atom": 27}, "notes_on_the_results": {"notes": ["DFT reaches this structure both by itself and after a learned potential has taken the relaxation's first steps. No distortion of lower symmetry was looked for, except any that an order of spins or orbitals brings, so the crystal may be unstable against one.", "Through its 6 O, Cu shares edges with 2 I, and corners with 2 Cu (Cu–O–Cu 131°) and 1 I. Through its 6 O, I shares edges with 2 Cu, and a corner with 1 Cu.", "The strongest bonds, judged by their lengths, form chains, and the shortest contact between those is H–O at 1.57 Å. Between atoms other than H it is O–O at 2.57 Å.", "The relaxed crystal is itself among the listed phases, one from the Materials Project, and the Materials Project or the COD lists a sample in its space group.", "The band gap is indirect, from Γ to the zone-boundary point k = (0.5, 0.5, 0). The least direct gap lies at the zone-boundary point k = (0.5, 0, 0). Here k is in the reciprocal axes of the conventional cell."]}, "run_times": {"relaxation_and_ground_state": ["The learned potential PET-MAD, first guess at the structure, which DFT may not use (56 atoms): 25 s on 4 vCPUs (Intel Xeon).", "r²SCAN+rVV10 single point, 17 runs: from 16 s (56 atoms, 40 k-points, light settings) to 60 s (56 atoms, 96 k-points, spin-polarised) on 16 vCPUs (AMD EPYC), summing to 10 min.", "r²SCAN+rVV10 relaxation, 6 runs (56 atoms, spin-polarised): from 27 s (18 k-points, 2 steps) to 1.8 min (40 k-points, 9 steps) on 16 vCPUs (AMD EPYC), summing to 6.4 min.", "r²SCAN+rVV10 single point with band energies, 4 runs (56 atoms, spin-polarised): from 27 s (12 k-points, bands at 14 k-points) to 98 s (72 k-points, bands at 64 k-points) on 16 vCPUs (AMD EPYC), summing to 4.7 min.", "r²SCAN+rVV10+SOC single point with band energies (56 atoms, 12 k-points, bands at 14 k-points): 51 s on 16 vCPUs (AMD EPYC).", "Together these used 6.0 vCPU-hours."]}}